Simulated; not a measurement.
{"formula": "Cs4PaO2(CO3)3", "space_group": "C2/c", "property": "relaxed structure and formation energy", "method": {"name": "r²SCAN", "program": "dft", "known_error": "On compounds of Pa to Cm in our tests, with or without rVV10, it missed over 50 measured formation enthalpies by 0.07 to 0.08 eV per atom and 147 volumes by 2.2% on average. Its competing phases and elements may have used any of our builds. Put on one zero, their energies agreed within 0.13 meV per atom in nine of ten, but about one magnetic run in fifty ended in another state."}, "notes": ["A learned potential took the relaxation's first steps, and DFT finished it. No distortion of lower symmetry was looked for, except any that an order of spins or orbitals brings, so the crystal may be unstable against one.", "The values with spin–orbit coupling rest on a further run, with no atom moved and the spins started along c. All the others leave it out. With Pa to Cm we haven't tested the coupling's effect on the formation energy against measurement, and it can differ much between functionals and between programs.", "The hull is built from a list of measured and predicted phases of these elements, in the same method. Most of those were relaxed by a learned potential and then loosely by DFT, which in a few left the potential's cell as it was.", "In our tests the cohesive energies of Th to Cm missed by up to 1 eV per atom.", "A label such as Cs1 counts that element's sites, in the structure's order.", "Our list of phases has no other structure of this formula, so none was compared.", "Few compounds of Pa have been made, so a missing competing phase is likelier than usual.", "Protactinium has no stable isotope, so this crystal is radioactive.", "Its two gaps alone don't show whether spin–orbit coupling has inverted the bands.", "By the formula's charges, its anions' p bands have holes, which r²SCAN tends to spread too far. A real crystal would probably trap those, on single anions or between two, and so have a wider gap.", "r²SCAN can choose the wrong magnetic order, or give one to a crystal that really has none."], "caution": "Some of these results are doubtful; see the notes after them.", "values": {"formation_energy_eV_per_atom": -2.135, "energy_above_hull_meV_per_atom": 0, "cohesive_energy_eV_per_atom": 5.46, "band_gap_eV": 0.12, "gap_is_direct": true, "least_direct_gap_eV": 0.12, "density_g_per_cm3": 4.44, "volume_Å3_per_atom": 19.2, "magnetic_order": "ferromagnetic", "kind_of_order_is_decided_in_this_method": false, "net_moment_μB_per_formula_unit": 1.0, "formation_energy_with_spin_orbit_eV_per_atom": -2.145, "band_gap_with_spin_orbit_eV": 0.22, "dimensions_of_bonding": 3, "is_polar": false, "nearest_neighbours_Å": {"C–O": 1.25, "Pa–O": 1.91, "Cs–O": 3.03}, "neighbours": {"Cs1": "9 O at 3.04 to 3.35 Å", "Cs2": "10 O (9 at 3.03 to 3.45 and 1 at 3.89 Å) [1 more O at 4.25 Å]", "Pa": "8 O (2 at 1.91 and 6 at 2.45 to 2.49 Å, the nearest two 179° apart) [distorted PaO₈ hexagonal bipyramid]", "C1 and C2": "3 O at 1.25 to 1.31 Å", "O1": "1 C at 1.26 Å and 4 Cs (2 at 3.13 and 2 at 3.19 Å)", "O2, O3 and O4": "1 C at 1.30 to 1.31 Å, 1 Pa at 2.45 to 2.49 Å and 3 Cs at 3.03 to 3.37 Å", "O5": "1 Pa at 1.91 Å and 4 Cs at 3.24 to 3.45 Å", "O6": "1 C at 1.25 Å and 4 Cs (3 at 3.04 to 3.15 and 1 at 3.89 Å)"}, "shortest_distances_of_other_pairs_Å": {"Cs–C": 3.57, "Cs–Cs": 3.82}, "lowest_mixture_of_other_formulas": [{"formula": "Cs2C2O5", "space_group": "P2_1", "share_of_atoms": 0.474, "formation_energy_eV_per_atom": -1.755, "structure_is_from": "our own calculations"}, {"formula": "Cs2CO3", "space_group": "P2_1/c", "share_of_atoms": 0.316, "formation_energy_eV_per_atom": -1.882, "structure_is_from": "the Materials Project"}, {"formula": "Pa2O5", "space_group": "R-3m", "share_of_atoms": 0.184, "formation_energy_eV_per_atom": -3.848, "structure_is_from": "our own calculations"}, {"formula": "O2", "space_group": "C2/m", "share_of_atoms": 0.026, "formation_energy_eV_per_atom": -0.028, "structure_is_from": "the Materials Project"}], "energy_above_that_mixture_meV_per_atom": 0}, "structure": {"cell": {"a": 11.601, "b": 9.648, "c": 13.065, "beta": 93.9}, "sites": [["Cs", "8f", 0.1084, 0.1732, 0.041], ["Cs", "8f", 0.1857, 0.3319, 0.3469], ["Pa", "4e", 0, 0.6866, 0.25], ["C", "4e", 0, 0.9871, 0.25], ["C", "8f", 0.1161, 0.4614, 0.5938], ["O", "4e", 0, 0.1173, 0.25], ["O", "8f", 0.0375, 0.086, 0.6749], ["O", "8f", 0.0627, 0.4719, 0.1631], ["O", "8f", 0.0885, 0.3301, 0.5844], ["O", "8f", 0.1498, 0.315, 0.8198], ["O", "8f", 0.1908, 0.484, 0.0418]], "relaxed_in": "r²SCAN", "before_relaxation": {"source": "a guess, made by putting other elements into another crystal's structure, and relaxing or resizing it with learned potentials", "space_group": "C2/c", "cell": {"a": 11.739, "b": 9.759, "c": 13.156, "beta": 93.11}, "sites": [["Cs", "8f", 0.1082, 0.1773, 0.0374], ["Cs", "8f", 0.1896, 0.3439, 0.3417], ["Pa", "4e", 0, 0.689, 0.25], ["C", "4e", 0, 0.9917, 0.25], ["C", "8f", 0.1166, 0.4583, 0.5928], ["O", "4e", 0, 0.1214, 0.25], ["O", "8f", 0.0406, 0.0803, 0.6764], ["O", "8f", 0.0593, 0.4783, 0.1612], ["O", "8f", 0.0957, 0.3264, 0.585], ["O", "8f", 0.147, 0.3097, 0.8194], ["O", "8f", 0.1882, 0.4819, 0.0408]]}}, "notes_on_the_results": {"notes": ["Through its 8 O, Pa shares edges with 3 C. Through its 3 O, each C shares an edge with 1 Pa. That count leaves out Cs.", "The formation energy is relative to bcc Cs, tetragonal Pa, graphite and O₂ molecules.", "The relaxed crystal is itself among the listed phases, one built by analogy with a form of Cs₄UC₃O₁₁.", "The magnetic order is undecided, since the lowest states are too close to rank with confidence. The spins lie 7.5 Å or more apart and hardly couple, so they would be paramagnetic at all but the lowest temperatures.", "The band gap is direct, at a point near k = (0, 0.57, 0). Both edges of the gap belong to the minority spin. The conduction bands are as low at the zone-boundary point k = (1, 0, 0), to within 0.01 eV. Here k is in the reciprocal axes of the conventional cell."]}, "run_times": {"relaxation_and_ground_state": ["The learned potential PET-MAD, first guess at the structure, which DFT may not use (38 atoms): 21 s on 4 vCPUs (Intel Xeon).", "r²SCAN single point, 18 runs: from 10 s (38 atoms, 18 k-points, light settings) to 87 s (38 atoms, 64 k-points, spin-polarised) on 16 vCPUs, summing to 11 min.", "r²SCAN relaxation (38 atoms, 75 k-points, spin-polarised, 11 steps): 4.7 min on 16 vCPUs (Intel Xeon).", "r²SCAN single point with band energies, 3 runs (38 atoms, spin-polarised): from 38 s (18 k-points, bands at 20 k-points) to 2.1 min (64 k-points, bands at 77 k-points) on 16 vCPUs (Intel Xeon), summing to 3.8 min.", "r²SCAN+SOC single point with band energies, 2 runs (38 atoms, 18 k-points): 96 s (bands at 20 k-points) and 2.0 min (with a search for the band edges over many further k-points) on 16 vCPUs (Intel Xeon).", "Together these used 6.2 vCPU-hours."]}}